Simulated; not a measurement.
{"material": "amorphous Hf₅₄Y₂₄Al₁₁Ti₁₁ oxide", "nominal_atomic_percent": {"Al": 3.89, "Hf": 19.12, "O": 64.6, "Ti": 3.89, "Y": 8.5}, "how_its_cells_were_made": "The learned potential PET-MAD-S 1.6 cooled 6 melts of about 99 atoms (starting temperature 4200 to 4500 K) at 92 to 99 K/ps, with its pressure corrected to DFT's, to 45% of their starting temperature, and then to 300 K in a few ps. VASP, in r²SCAN+rVV10 without spin, then relaxed each glass's atoms and volume at 0 K. Springs kept the hot anions from pairing. So fast a quench leaves more disorder than a real glass has, and the composition may really crystallise or unmix.", "cell": "Number 6 of 6. One cell's values scatter about the glass's.", "atoms_in_the_cell": {"Al": 3, "Hf": 19, "O": 64, "Ti": 4, "Y": 9}, "structure": {"method": "A learned potential's quench, last relaxed in r²SCAN+rVV10 by our DFT code.", "cubic_cell_side_angstrom": 10.879, "positions_angstrom": {"Al": [[1.58, 8.38, 9.36], [4.26, 9.83, 8.28], [0.08, 1.28, 3.38]], "Hf": [[5.78, 4.92, 3.37], [0.14, 4.02, 5.43], [0.36, 2.01, 10.58], [9.51, 8.82, 0.51], [1.56, 10.25, 6.39], [8.2, 10.8, 2.71], [5.15, 10.65, 5.08], [3.67, 1.7, 10.25], [10.62, 8.86, 3.89], [9.04, 10.8, 8.07], [10.2, 7.31, 7.0], [7.62, 7.87, 5.18], [4.42, 6.98, 9.45], [1.51, 7.43, 1.25], [2.49, 5.68, 6.98], [2.02, 4.99, 10.26], [9.49, 5.44, 10.46], [3.72, 7.95, 4.17], [6.11, 4.42, 10.57]], "O": [[2.25, 3.89, 6.03], [1.89, 8.36, 3.03], [6.23, 5.38, 1.36], [4.5, 9.26, 2.61], [4.39, 2.25, 8.34], [5.76, 8.63, 4.9], [6.8, 3.24, 3.2], [0.46, 5.7, 6.59], [8.52, 9.58, 9.77], [9.75, 1.31, 9.44], [4.41, 5.73, 7.57], [7.11, 0.81, 1.27], [0.47, 6.34, 10.63], [8.66, 9.41, 4.24], [9.09, 3.89, 5.77], [7.69, 9.16, 1.53], [1.77, 1.43, 9.26], [9.25, 1.43, 3.63], [7.44, 6.45, 3.58], [5.11, 10.75, 7.08], [2.23, 3.14, 0.24], [2.34, 6.75, 8.74], [5.5, 4.54, 5.39], [6.74, 3.49, 7.68], [10.08, 10.1, 2.11], [0.81, 10.71, 4.15], [2.27, 4.08, 8.49], [10.34, 7.49, 2.24], [10.82, 3.84, 10.03], [4.06, 3.68, 3.12], [4.42, 10.74, 9.79], [8.55, 7.16, 10.82], [0.64, 8.97, 0.03], [4.63, 6.57, 3.1], [7.14, 6.52, 6.62], [5.8, 8.06, 10.62], [2.91, 6.72, 5.41], [0.08, 5.04, 3.66], [8.05, 4.03, 10.1], [5.21, 8.37, 8.2], [2.92, 7.91, 10.74], [2.12, 5.57, 1.47], [4.01, 1.01, 3.89], [9.59, 7.13, 4.86], [0.11, 8.32, 8.41], [8.52, 8.72, 7.02], [8.29, 1.37, 6.92], [0.57, 1.69, 1.7], [0.14, 2.83, 7.21], [5.72, 1.79, 5.8], [3.55, 0.97, 1.23], [2.51, 1.25, 6.43], [0.58, 8.59, 5.72], [9.26, 5.08, 1.61], [10.78, 0.01, 7.17], [4.07, 5.19, 10.36], [0.98, 2.59, 4.16], [3.26, 9.72, 5.13], [2.51, 9.49, 8.12], [6.26, 5.85, 9.11], [6.98, 0.65, 8.89], [6.66, 0.41, 3.89], [5.29, 2.66, 0.12], [9.23, 6.05, 8.43]], "Ti": [[6.05, 5.14, 7.09], [9.48, 5.97, 3.09], [1.83, 2.47, 7.63], [5.96, 1.62, 7.7]], "Y": [[5.42, 1.8, 2.25], [3.88, 2.78, 5.19], [7.49, 7.62, 8.8], [7.75, 2.35, 4.97], [8.98, 3.24, 8.13], [6.48, 10.32, 10.62], [1.93, 3.66, 2.41], [6.08, 7.67, 1.82], [2.75, 10.54, 2.71]]}}, "density": {"method": "The volume that VASP's r²SCAN+rVV10 gave after the learned potential's quench.", "known_error": "It was 4% from the measured density (root mean square) in 45 oxide glasses and dense films.", "g_per_cm3": 7.08}, "thermal_conductivity": {"method": "Calculated by the harmonic theory of Allen and Feldman, in r²SCAN+rVV10 without spin, by our plane-wave PAW DFT code. That relaxed the cell's atoms again at its volume, to 0.003 eV/Å, and found its force constants by perturbation theory, at 500 eV and Γ. They were interpolated to 4×4×4 wavevectors, with the long-ranged forces of the Born charges. A mode's diffusivity sums its couplings to the others by the heat flux, and we gave that sum's delta function a Gaussian's standard deviation of 1.1 meV, which is four spacings of the lower half of the modes. The modes have Bose–Einstein statistics, and the structure is frozen at every temperature. Anharmonicity, the long free paths of sound waves, any electrons' heat and a film's interfaces are left out.", "known_error": "It usually reads low, and it failed its check on films. For about 55 bulk oxide glasses at room temperature, it gave a median 0.8 of the measured value, and 0.65 to 1.1 for eight in ten. About a quarter of those were measured as diffusivities, which we multiplied by our own heat capacities. For 19 oxide and nitride films the median was 0.8 too, but that range was 0.5 to 1.6, and it predicted the changes between one laboratory's films no better than assuming none. In–Zn and In–Ga–Zn oxides read 0.45 to 0.75, and no oxide of Hf or Zr could be checked. Other temperatures are nearly unchecked, and the cold values can be much lower still, as Si₃N₄'s was at 100 K.", "at_300_k_w_per_m_k": 0.8, "along_x_y_and_z_at_300_k_w_per_m_k": [0.785, 0.794, 0.822], "by_temperature_w_per_m_k": {"100 K": 0.392, "150 K": 0.547, "200 K": 0.66, "250 K": 0.742, "300 K": 0.8, "400 K": 0.873, "500 K": 0.914, "600 K": 0.939}}, "dielectric_response": {"method": "Perturbation theory in r²SCAN+rVV10 by our DFT code, on a shifted 2×2×2 mesh, with the ions' part from the harmonic modes at Γ. One soft mode can dominate that part in a cell.", "known_error": "These weren't themselves checked against measurements. In 356 oxide cells both constants were a median 2% above those of a method in VASP, whose static constant erred by about 25% against measured oxides. That one was 1.6 to 1.8 times too high for five of nine films with much La or Zr, and only 0.4 to 0.6 of the four highest measured constants, those of Nb₂O₅, SrTa₂O₆, LaLuO₃ and a bismuth borate.", "electronic_dielectric_constant": 4.1, "static_dielectric_constant": 17.9, "mean_born_charges_e": {"Al": 3.05, "Hf": 4.97, "O": -2.44, "Ti": 4.56, "Y": 3.81}}, "run_times": ["r²SCAN+rVV10 relaxation, perturbation theory with a field and Allen–Feldman sums in our DFT code (99 atoms): 586 s on 16 vCPUs (AMD EPYC)."]}